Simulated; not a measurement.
{"property": "binding energies and charge levels of a defect pair", "host": "SiGe, ordered as zinc blende (the real alloy is random)", "formula": "SiGe", "space_group": "F-43m", "defect": "Ga on a site of Si next to Ga on a site of Si", "symbol": "Ga_Si–Ga_Si", "method": "The defects' values and the gaps are calculated by DFT, and not measured. The main ones are the hybrid HSE06's, with r²SCAN's beside them where those were obtained. The program is the DFT code, a plane-wave PAW code, at 420 eV, with one mean-value k-point in each supercell. In every functional the cell is held at r²SCAN's lattice, and the host's sites and the distances between them are r²SCAN's. At each charge r²SCAN relaxed many starts in the small cell (sites, bonds made or broken, spins and random moves), and the best of those in the main cell. HSE06 then relaxed the best few at the charges that might be stable, with further starts where a carrier might settle on one atom. In the main cell the lowest states' energies add r²SCAN's change from that k-point to a 2×2×2 mesh. Charged cells have Kumagai and Oba's correction (Phys. Rev. B 89, 195205), by our own code, with the static permittivity. Band edges are the perfect crystal's in the same functional, a hybrid's from a coarse mesh plus r²SCAN's change to a fine one, and they aren't shifted to the measured gap. As a check of the size, r²SCAN's lowest structures were relaxed again in the large cell. There is no spin–orbit coupling, dispersion term or vibrational energy. Each run's spin is collinear and fixed. Open shells with no net spin were tried only on dangling bonds in a covalent crystal, or where some moments had turned over by themselves. Holes on separate anions were mostly tried only with parallel spins, so their net spin is undecided.", "known_error": "Against 60 measured levels of pairs, most of them in Si and none a deep one in an oxide, this method's HSE06 missed by 0.09 eV on average and by at most 0.42, so close levels or spins may be in the wrong order, and 14 of the 60 came out metastable or at or beyond a band's edge. Against 18 measured binding energies HSE06 missed by 0.21 eV on average and by at most 0.74, nearly always binding too strongly. Other functionals' values weren't checked against measurements. Levels in wide-gap oxides and nitrides are probably less sure, since they move with the share of exact exchange. The large cell moved about 95% of r²SCAN's levels and bindings by 0.09 eV or less, though it tends to move a layered host's further. Searching 61 defects again, with three times the random moves, found a lower state in HSE06 for 5 of them, by 0.2 to 0.5 eV, and at 7 of 183 stable charges.", "definitions": "The two parts are nearest neighbours of their kinds of site, and an interstitial lies beside its partner or on an atom beside it. A binding energy is the separate parts' energy less the pair's, so it's positive where they attract. At a fixed charge the parts share it in the cheapest way that their counted states allow, which may leave a hole (h⁺) or an electron (e⁻) to the crystal. At a given Fermi level each has its own stable charge, and electrons come and go at that level. A neutral defect is the lowest of its neutral state and its charged ones with their carriers given to the crystal, at the band's edge or self-trapped. Each charge has the lowest sites, shape and spin that were found for it, so a level may join states on unlike sites. Levels are thermodynamic. Stable charges, structures and unlabelled values are HSE06's. A level at or just beyond an edge is of a localised state, and may lie inside the real gap, above all where HSE06's is too narrow. Another functional's values are for the same charges, from its own valence band, and may lie outside its own gap. They're left out where no such state was obtained in it, or its lowest isn't counted. A state isn't counted if a carrier has over 30% of its weight spread on the far half of the atoms, so shallow, hydrogen-like levels are missing, and such a donor or acceptor shows as charged across the gap. Nor is one in which the host breaks down at an extreme charge, by joining its anions with more holes than the parts bring or by further atoms leaving their sites, though most that have a milder charge's shape do count, as do most pairs with v_O at +2. Such states weren't searched in full. A state's energy is its cell's less the perfect cell's, with its electrons exchanged at the valence band's top and no reservoir for its atoms. Its nearest atoms are in Å from its middle. An atom's moment is the spin in its share of the cell, which can be a neighbour's dangling bond's. A small v is a vacancy.", "notes_with_values_in_HSE06_unless_they_name_another_method": [], "band_gap_eV": {"HSE06": 1.1, "r2SCAN": 0.77}, "binding_energies": {"at_fixed_charge": [{"reaction": "Ga_Si(-1) + Ga_Si(-1) + 2 h⁺ → Ga_Si–Ga_Si(0)", "binding_eV": {"HSE06": 0.1}}, {"reaction": "Ga_Si(-1) + Ga_Si(-1) + h⁺ → Ga_Si–Ga_Si(-1)", "binding_eV": {"HSE06": 0.0}}, {"reaction": "Ga_Si(-1) + Ga_Si(-1) → Ga_Si–Ga_Si(-2)", "binding_eV": {"HSE06": -0.31, "r2SCAN": -0.3, "r2SCAN_in_the_large_cell": -0.3}}], "by_fermi_level_in_HSE06": [{"fermi_level": "the valence band's top", "reaction": "Ga_Si(-1) + Ga_Si(-1) → Ga_Si–Ga_Si(0) + 2 e⁻", "binding_eV": {"HSE06": 0.1}}, {"fermi_level": "mid-gap", "reaction": "Ga_Si(-1) + Ga_Si(-1) → Ga_Si–Ga_Si(-2)", "binding_eV": {"HSE06": -0.31}}, {"fermi_level": "the conduction band's bottom", "reaction": "Ga_Si(-1) + Ga_Si(-1) → Ga_Si–Ga_Si(-2)", "binding_eV": {"HSE06": -0.31}}], "between_neutral_defects_in_HSE06": {"binding_eV": {"HSE06": 0.1}, "with_their_carriers_in_the_crystal": ["Ga_Si(-1)"]}, "further_apart_in_r2SCAN": {"charge": -2, "about": "Some pairings beyond nearest neighbours, on the nearest pair's kinds of site, each relaxed once at its spin, with no search. A negative energy means that it's bound more strongly.", "pairings": [{"sites_apart_Å": 5.55, "energy_above_the_nearest_pair_eV": {"r2SCAN": -0.11}}]}}, "stable_charges_in_HSE06": [0, -1, -2], "charge_transition_levels": [{"transition": "(0/-1)", "above_valence_band_eV": {"HSE06": 0.1}, "below_conduction_band_in_HSE06_eV": 1.0}, {"transition": "(-1/-2)", "above_valence_band_eV": {"HSE06": 0.31, "r2SCAN": 0.22, "r2SCAN_in_the_large_cell": 0.22}, "below_conduction_band_in_HSE06_eV": 0.79}], "parts_alone": {"Ga_Si": {"stable_charges_in_HSE06": [-1], "charge_transition_levels": []}}, "states": [{"method": "HSE06, with r²SCAN's change to the finer mesh in its energy", "charge": 0, "stable_for_fermi_levels_eV": [0.0, 0.1], "net_spin_μB": 0, "structure": "One Ga lies on a 4-fold site of Si, with 4 Ge at 2.41 to 2.50 Å. One Ga lies on a 4-fold site of Si, with 4 Ge at 2.41 to 2.49 Å. Those two atoms are 3.82 Å apart.", "energy_eV": {"HSE06": -6293.208}, "of_which_Kumagai_Oba_correction_eV": 0, "nearest_atoms": ["Ga 1.35 0.00 -1.35", "Ga -1.35 0.00 1.35", "Ge -2.78 -1.35 -0.05", "Ge -0.04 -1.35 -2.78", "Ge 0.05 -1.35 2.79", "Ge 2.79 -1.35 0.04", "Ge 0.00 1.59 0.00", "Ge -2.75 1.51 2.76", "Ge 2.76 1.51 -2.75"]}, {"method": "HSE06, with r²SCAN's change to the finer mesh in its energy", "charge": -1, "stable_for_fermi_levels_eV": [0.1, 0.31], "net_spin_μB": 1, "structure": "One Ga lies on a 4-fold site of Si, with 4 Ge at 2.42 to 2.46 Å. One Ga lies on a 4-fold site of Si, with 4 Ge at 2.42 to 2.46 Å. Those two atoms are 3.87 Å apart. Its largest moments, in μB, are 0.14 on Ge.", "energy_eV": {"HSE06": -6293.108}, "of_which_Kumagai_Oba_correction_eV": 0.089, "nearest_atoms": ["Ga 1.37 0.00 -1.37", "Ga -1.37 0.00 1.37", "Ge -2.78 -1.38 -0.03", "Ge -0.03 -1.38 -2.78", "Ge 0.03 -1.38 2.78", "Ge 2.78 -1.38 0.04", "Ge 0.00 1.51 0.00", "Ge 2.77 1.45 -2.77", "Ge -2.77 1.45 2.78"]}, {"method": "HSE06, with r²SCAN's change to the finer mesh in its energy", "charge": -2, "stable_for_fermi_levels_eV": [0.31, 1.1], "net_spin_μB": 0, "structure": "One Ga lies on a 4-fold site of Si, with 4 Ge at 2.41 to 2.43 Å. One Ga lies on a 4-fold site of Si, with 4 Ge at 2.41 to 2.43 Å. Those two atoms are 3.92 Å apart.", "energy_eV": {"HSE06": -6292.803}, "of_which_Kumagai_Oba_correction_eV": 0.332, "nearest_atoms": ["Ga -1.38 1.39 0.00", "Ga 1.38 -1.39 0.00", "Ge 0.00 0.00 1.41", "Ge -2.79 2.79 1.38", "Ge 2.80 -2.79 1.37", "Ge 2.77 0.01 -1.42", "Ge -0.02 -2.77 -1.42", "Ge -2.77 -0.02 -1.42", "Ge 0.02 2.77 -1.42"]}], "search": {"charges_tried": [-4, -3, -2, -1, 0, 1, 2], "r2SCAN_relaxations_in_the_small_cell": 225, "r2SCAN_relaxations_in_the_main_cell": 11, "HSE06_relaxations": 3}, "host_crystal": {"lattice": "relaxed in r²SCAN", "primitive_cell_Å": ["2.7725 -2.7725 0.0000", "-2.7725 0.0000 -2.7724", "2.7725 2.7725 0.0000"], "atoms_Å": ["Ge 2.7725 2.7725 0.0000", "Si 1.3863 -1.3863 -1.3862"], "static_permittivity_in_r2SCAN_xx_yy_zz": [13.0, 13.0, 13.0], "supercells": {"small": {"atoms": 64, "nearest_image_Å": 11.1}, "main": {"atoms": 216, "nearest_image_Å": 16.6, "matrix": [[3, 6, 3], [3, 0, 3], [3, 0, -3]], "k_point": [0.23, -0.23, -0.25]}, "large": {"atoms": 512, "nearest_image_Å": 22.2}}}, "run_times": ["search of many r²SCAN relaxations, four at a time, in the small cell, 9 runs (64 atoms): 440 to 1,245 s each on 16 vCPUs (AMD EPYC).", "r²SCAN relaxation, in the main cell, 13 runs: 5 to 7 s each on one H100.", "HSE06 band edges, in the primitive cell (2 atoms): 12 s on 32 vCPUs (AMD EPYC).", "r²SCAN band edges, in the primitive cell, 2 runs (2 atoms): 7 to 19 s each on 32 vCPUs (AMD EPYC).", "HSE06 relaxation, in the main cell, 4 runs: 10 to 26 s each on one H100.", "r²SCAN single point, in the main cell on 2×2×2 k-points, 8 runs: 7 to 13 s each on one H100.", "r²SCAN single point, in the main cell, 3 runs: 4 to 6 s each on one H100.", "r²SCAN relaxation, in the large cell, 4 runs: 13 to 25 s each on one H100."]}